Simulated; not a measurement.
{"formula": "CeAu2Cd", "space_group": "Fm-3m", "property": "orbital make-up of the electronic states", "method": {"name": "r²SCAN, with Löwdin's projections of the states", "program": "our DFT code", "known_error": "In our tests on 61 crystals, our DFT code and VASP agreed within 0.05 eV on a centre and 1 point on a share nine times in ten, but another choice of orbitals often changes a share by 10 to 60% of itself, and typically moves a centre by 0.1 eV, or by 0.3 for an early metal's d and 0.7 for a metal's p."}, "notes": ["Our DFT code projects the states on free atoms' orbitals, made orthogonal by Löwdin's method, and our own script averages over energy, so counts and shares are approximate.", "A shell's centre is the mean energy of the middle 80% of its filled states, over all its element's atoms, and its marks are the means around their 10% and 90% points. Its count includes its share of the bonds, so a formally empty shell has one too.", "In our tests against measurement (in arXiv:1505.05245 and arXiv:2007.11150), r²SCAN put the d states of Zn and Cd 1.6 to 3.2 eV too high.", "Energies are from the Fermi level, and states are counted down to −12 eV, or −17 for Ce 5d and Cd 4d. A shell may have gaps between its marks, so its centre is a mean and needn't be a level. Weight in a distant band can pull a mark far out, and the centre too.", "Densities of states are of both spins, and are converged to about 5%, except beside narrow peaks and in dips. Those at the Fermi level are averaged over about 0.1 eV, so beside a steep edge they take in its tail.", "The rest of the states lies in shells that aren't named, such as most elements' outer s, or in no orbital, as between the atoms. Most metals' empty p shells aren't projected on, so their neighbours' counts and shares take in part of that weight.", "The d shell of Ce is wide enough to take in part of the neighbours' states, so its weight in the filled states and at the Fermi level can be too high.", "These states are calculated without spin–orbit coupling, which would split Au 5d and Ce 4f.", "The remaining notes are on the crystal's structure and ground state.", "r²SCAN leaves the 4f electron of trivalent Ce at the Fermi level, which can make an insulator a metal. A partly filled 4f shell has several states in r²SCAN, and a calculation can end in one that is up to 0.1 eV per atom above the lowest.", "r²SCAN can give a metal moments that are too large, or that the real one lacks, and can choose the wrong order."], "caution": "The crystal's structure or ground state is in some doubt; see the notes after the results.", "values": {"filled_shells": {"Ce 5d": {"electrons_per_atom": 2.6, "centre_eV": -2.81, "lower_mark_eV": -5.7, "upper_mark_eV": -0.2}, "Ce 4f": {"electrons_per_atom": 1.2, "centre_eV": -0.41, "lower_mark_eV": -2.7, "upper_mark_eV": -0.1}, "Au 5d": {"electrons_per_atom": 9.6, "centre_eV": -4.66, "lower_mark_eV": -5.5, "upper_mark_eV": -3.8}, "Cd 4d": {"electrons_per_atom": 10.0, "centre_eV": -9.1, "lower_mark_eV": -9.2, "upper_mark_eV": -9.0}}, "states_at_the_fermi_level_per_eV_per_atom": 0.86, "mean_states_per_eV_per_atom_in_ranges_from_the_fermi_level": {"−1.5 to 0 eV": 0.51, "−0.3 to 0 eV": 1.15, "0 to 0.3 eV": 0.79, "0 to 1.5 eV": 1.46}, "shares_at_the_fermi_level_percent": {"Ce 5d": 44, "Ce 4f": 18, "Au 5d": 6, "the rest": 31}, "states_at_the_fermi_level_per_eV_per_atom_of_its_element": {"Ce 5d": 1.51, "Ce 4f": 0.63, "Au 5d": 0.099, "Cd 4d": 0.008}}, "structure": {"cell": {"a": 7.113}, "sites": [["Ce", "4a", 0, 0, 0], ["Au", "8c", 0.25, 0.25, 0.25], ["Cd", "4b", 0.5, 0.5, 0.5]], "relaxed_in": "r²SCAN", "starting_structure": "a calculated one from the Open Quantum Materials Database"}, "ground_state": {"method": "r²SCAN", "program": "our DFT code", "energy_above_hull_meV_per_atom": 7, "magnetic_order": "ferromagnetic", "kind_of_order_is_decided_in_this_method": false}, "notes_on_the_results": {"notes": ["Within 1.5 eV of the Fermi level the density of states, per eV and atom and averaged over about 0.1 eV, is highest (5.25) at the upper end of that range. Within 1.5 eV of the Fermi level it is lowest (0.26) at −1.40 eV.", "The remaining notes are on the crystal's structure and ground state.", "The magnetic order is undecided, since the lowest states are too close to rank with confidence."]}, "run_times": {"this_property": ["Our DFT code, r²SCAN single point with density of states (4 atoms, 9×9×9 k-mesh, 16×16×16 k-mesh for the density of states, spin-polarised): 73 s on 4 vCPUs (Intel Xeon)."]}}